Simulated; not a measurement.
{"formula": "Tl2TeSe4", "space_group": "C2/m", "property": "orbital make-up of the electronic states", "method": {"name": "r²SCAN+rVV10, with Löwdin's projections of the states", "program": "our DFT code", "known_error": "In our tests on 61 crystals, our DFT code and VASP agreed within 0.05 eV on a centre and 1 point on a share nine times in ten, but another choice of orbitals often changes a share by 10 to 60% of itself, and typically moves a centre by 0.1 eV, or by 0.3 for an early metal's d and 0.7 for a metal's p."}, "notes": ["Our DFT code projects the states on free atoms' orbitals, made orthogonal by Löwdin's method, and our own script averages over energy, so counts and shares are approximate.", "A shell's centre is the mean energy of the middle 80% of its filled states, over all its element's atoms, and its marks are the means around their 10% and 90% points. Its count includes its share of the bonds, so a formally empty shell has one too.", "Energies are from the valence-band top, and states are counted down to −17 eV. A shell may have gaps between its marks, so its centre is a mean and needn't be a level. Weight in a distant band can pull a mark far out, and the centre too.", "The shares of the highest filled and the lowest empty state are means over any states that are degenerate with them. Those within 0.3 eV can differ, since a flatter band nearby can outweigh that state.", "The rest of the states lies in shells that aren't named, such as most elements' outer s, or in no orbital, as between the atoms.", "These states are calculated without spin–orbit coupling, which would split Se 4p, Te 5p and Tl 6p."], "caution": "The crystal's structure or ground state is in some doubt; see the notes after the results.", "structure": {"cell": {"a": 10.645, "b": 8.373, "c": 5.107, "beta": 116.37}, "sites": [["Tl", "4i", 0.3211, 0, 0.6681], ["Te", "2a", 0, 0, 0], ["Se", "8j", 0.0924, 0.2417, 0.7423]], "relaxed_in": "r²SCAN+rVV10", "starting_structure": "a calculated one, made by putting other elements into a structure from the Materials Project or the Crystallography Open Database and relaxing it with the learned potential PET-OMat"}, "values": {"filled_shells": {"Tl 6s": {"electrons_per_atom": 1.9, "centre_eV": -4.76, "lower_mark_eV": -6.3, "upper_mark_eV": -1.4}, "Tl 6p": {"electrons_per_atom": 1.0, "centre_eV": null, "lower_mark_eV": null, "upper_mark_eV": -1.0}, "Te 5s": {"electrons_per_atom": 1.9, "centre_eV": -10.93, "lower_mark_eV": -13.5, "upper_mark_eV": -4.8}, "Te 5p": {"electrons_per_atom": 3.7, "centre_eV": -3.12, "lower_mark_eV": -7.1, "upper_mark_eV": -1.0}, "Se 4p": {"electrons_per_atom": 4.3, "centre_eV": -2.95, "lower_mark_eV": -6.6, "upper_mark_eV": -0.7}}, "shares_within_0.3_eV_of_the_valence_band_top_percent": {"Se 4p": 79, "Tl 6s": 8, "Tl 6p": 5, "Te 5s": 4, "Te 5p": 3, "the rest": 2}, "shares_within_0.3_eV_of_the_conduction_band_bottom_percent": {"Se 4p": 55, "Tl 6p": 18, "Te 5p": 10, "Te 5s": 1, "Tl 6s": 1, "the rest": 16}, "shares_of_the_highest_filled_state_percent": {"Se 4p": 77, "Tl 6s": 12, "Te 5s": 5, "Tl 6p": 3, "Te 5p": 1, "the rest": 1}, "shares_of_the_lowest_empty_state_percent": {"Se 4p": 49, "Tl 6p": 18, "Te 5p": 12, "Te 5s": 1, "the rest": 19}}, "ground_state": {"method": "r²SCAN+rVV10", "program": "our DFT code", "energy_above_hull_meV_per_atom": 13, "magnetic_order": "none"}, "notes_on_the_results": {"notes": ["Part of Tl 6p lies far down, among the s bands, which pull its lower mark down to −14.3 eV, and can pull its centre too, which comes out at −4.57 eV, so neither is given as a value.", "The remaining notes are on the crystal's structure and ground state.", "Learned potentials relaxed some other structures of this formula and put them higher, and DFT didn't calculate them, so one may still be lower.", "In r²SCAN+rVV10, a gap as narrow as this crystal's is often half the real one, or less."]}, "run_times": {"this_property": ["Our DFT code, r²SCAN+rVV10 single point with density of states (7 atoms, 175 k-points, 972-point k-mesh for the density of states): 30 s on 16 vCPUs (Intel Xeon)."]}}